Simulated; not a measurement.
{"formula": "Ag3AlF6", "space_group": "P2_1/c", "property": "relaxed structure and formation energy", "method": {"name": "r²SCAN", "program": "dft", "known_error": "On oxides and halides in our tests, it missed measured formation enthalpies by 0.07 eV per atom and volumes by 1% on average. Its competing phases and elements may have used one too. Put on one zero, their energies agreed within 0.13 meV per atom in nine of ten, but about one magnetic run in fifty ended in another state."}, "notes": ["The hull is built from a list of measured and predicted phases of these elements, in the same method. Most of those were relaxed by a learned potential and then loosely by DFT, which in a few left the potential's cell as it was.", "In our tests the cohesive energies of 22 transition metals missed by 0.4 eV per atom on average, and a compound carries its elements' errors in proportion.", "A label such as Ag1 counts that element's sites, in the structure's order.", "The formation energy is relative to fcc Ag, fcc Al and F₂ molecules.", "r²SCAN puts Cu's and Ag's filled d levels too high, so such a compound's gap is typically 1 to 2 eV too narrow, and can close."], "values": {"formation_energy_eV_per_atom": -2.264, "energy_above_hull_meV_per_atom": 3, "cohesive_energy_eV_per_atom": 4.01, "band_gap_eV": 1.9, "gap_is_direct": false, "least_direct_gap_eV": 1.96, "density_g_per_cm3": 5.83, "volume_Å3_per_atom": 13.23, "magnetic_order": "none", "dimensions_of_bonding": 3, "is_polar": false, "nearest_neighbours_Å": {"Al–F": 1.81, "Ag–F": 2.4}, "neighbours": {"Ag1": "6 F (2 at 2.40, 2 at 2.46 and 2 at 2.52 Å) and 2 Ag at 3.13 Å [AgF₆ octahedron, angles 80 to 100°]", "Ag2": "8 F at 2.42 to 2.98 Å and 1 Ag at 3.13 Å [1 more F at 3.36 Å]", "Al": "6 F (4 at 1.81 and 2 at 1.82 Å) [AlF₆ octahedron]", "F1": "1 Al at 1.82 Å and 4 Ag at 2.45 to 2.70 Å", "F2": "1 Al at 1.81 Å and 3 Ag (1 at 2.42, 1 at 2.52 and 1 at 2.62 Å)", "F3": "1 Al at 1.81 Å and 3 Ag (1 at 2.40, 1 at 2.44 and 1 at 2.49 Å)"}, "shortest_distances_of_other_pairs_Å": {"Ag–Al": 3.29}, "lowest_mixture_of_other_formulas": [{"formula": "Ag2AlF5", "space_group": "Immm", "share_of_atoms": 0.8, "formation_energy_eV_per_atom": -2.545, "structure_is_from": "Alexandria"}, {"formula": "AgF", "space_group": "P6_3/mmc", "share_of_atoms": 0.2, "formation_energy_eV_per_atom": -1.159, "structure_is_from": "our own calculations"}], "energy_above_that_mixture_meV_per_atom": 3}, "structure": {"cell": {"a": 5.581, "b": 6.052, "c": 9.267, "beta": 122.29}, "sites": [["Ag", "2a", 0, 0, 0], ["Ag", "4e", 0.213, 0.0652, 0.7515], ["Al", "2d", 0.5, 0, 0.5], ["F", "4e", 0.1922, 0.1559, 0.4597], ["F", "4e", 0.2877, 0.7504, 0.4318], ["F", "4e", 0.4037, 0.0539, 0.2831]], "relaxed_in": "r²SCAN", "before_relaxation": {"source": "a calculated one from the Alexandria database", "space_group": "P2_1/c", "cell": {"a": 5.854, "b": 5.979, "c": 9.802, "beta": 124.58}, "sites": [["Ag", "2a", 0, 0, 0], ["Ag", "4e", 0.2228, 0.0616, 0.7455], ["Al", "2d", 0.5, 0, 0.5], ["F", "4e", 0.1928, 0.1631, 0.4462], ["F", "4e", 0.2933, 0.7432, 0.439], ["F", "4e", 0.4043, 0.037, 0.2866]]}}, "notes_on_the_results": {"notes": ["DFT reaches this structure both by itself and after a learned potential has taken the relaxation's first steps. No distortion of lower symmetry was looked for, except any that an order of spins or orbitals brings, so the crystal may be unstable against one.", "Through its 6 F, Ag1 shares faces with 2 Ag, edges with 4 Ag, and corners with 2 Ag (Ag–F–Ag 107°) and 6 Al. Through its 8 F, Ag2 shares faces with 1 Ag and 1 Al, edges with 6 Ag and 2 Al, and corners with 7 Ag and 1 Al. Through its 6 F, Al shares faces with 2 Ag, edges with 4 Ag, and corners with 8 Ag.", "The AgF in the mixture lies 20 meV per atom below a measured form, which is in space group Fm-3m (COD 9008598).", "Another structure of this formula, one from OQMD in space group C2/m, lies 3 meV per atom below the crystal, which counts as a tie, and its volume is about 3% smaller.", "No moments survive from a start with parallel spins.", "The band gap is indirect, from the zone-boundary point k = (0.5, 0, 0) to Γ. The least direct gap lies at Γ. Here k is in the reciprocal axes of the conventional cell."]}, "run_times": {"relaxation_and_ground_state": ["The learned potential PET-MAD, first guess at the structure, which DFT may not use (20 atoms): 16 s on 4 vCPUs (AMD EPYC).", "r²SCAN single point, 2 runs (20 atoms, 36 k-points, spin-polarised): 18 to 21 s each on 4 vCPUs (AMD EPYC).", "r²SCAN single point (20 atoms, 144 k-points): 14 s on 16 vCPUs (AMD EPYC).", "r²SCAN relaxation, 3 runs (20 atoms): from 8 s (24 k-points, 2 steps) to 13 s (36 k-points, 7 steps) on 16 vCPUs (AMD EPYC), summing to 30 s.", "r²SCAN single point with band energies (20 atoms, 36 k-points, bands at 97 k-points): 12 s on 16 vCPUs (AMD EPYC).", "r²SCAN single point with band energies (20 atoms, 36 k-points, bands at 25 k-points): 17 s on 4 vCPUs (AMD EPYC).", "Together these used 20 vCPU-minutes."]}}